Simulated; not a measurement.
{"formula": "C7H7LiO4", "space_group": "P2_1/c", "property": "Bader charges", "method": {"name": "r²SCAN+rVV10, with Bader's analysis of the density", "program": "our DFT code", "known_error": "In our tests on over 100 crystals, our DFT code's and VASP's mean charges of an element differed by 0.01 e in the median, and by about 0.3 e at most, in perchlorates, where our DFT code's match a calculation with all the electrons."}, "notes": ["Sites are numbered by element in the order of the structure's list, and are given only where an element's atoms differ by 0.05 e or more.", "A Bader charge is not an oxidation state: in a salt it's usually smaller, and in an alloy it also counts how the atoms share the space.", "Our own script averages the atoms' charges, and gives any maximum of the density on a bond between two like atoms of a non-metal or metalloid to those atoms.", "The remaining notes are on the crystal's structure and ground state.", "The gap in r²SCAN+rVV10 is typically 20 to 30% too narrow, by our tests."], "values": {"mean_charges_e": {"Li": 0.9, "H": 0.3, "C": 0.3, "O": -1.29}, "charges_of_unlike_sites_e": {"H1": 0.64, "H2": 0.63, "H3": 0.64, "H4": 0.07, "H5": 0.06, "H6": 0.04, "H7": 0.06, "C1": 1.7, "C2": -0.02, "C3": 0.55, "C4": -0.03, "C5": -0.02, "C6": -0.02, "C7": -0.04, "O1": -1.31, "O2": -1.32, "O3": -1.31, "O4": -1.23}, "mean_basin_volumes_Å3": {"Li": 3.1, "H": 4.6, "C": 10.1, "O": 17.9}}, "structure": {"cell": {"a": 12.871, "b": 4.673, "c": 12.708, "beta": 109.86}, "sites": [["Li", "4e", 0.0037, 0.0501, 0.3523], ["H", "4e", 0.0959, -0.0215, 0.8491], ["H", "4e", 0.142, 0.2192, 0.7897], ["H", "4e", 0.1816, 0.6048, 0.7142], ["H", "4e", 0.2864, 0.5833, 0.4201], ["H", "4e", 0.3888, 0.0628, 0.7808], ["H", "4e", 0.4401, 0.2303, 0.4696], ["H", "4e", 0.488, -0.034, 0.6497], ["C", "4e", 0.1549, 0.7183, 0.5386], ["C", "4e", 0.2509, 0.5212, 0.5711], ["C", "4e", 0.2837, 0.118, 0.1757], ["C", "4e", 0.309, 0.0347, 0.9982], ["C", "4e", 0.3673, 0.177, 0.7019], ["C", "4e", 0.3949, 0.2298, 0.0261], ["C", "4e", 0.4224, 0.1235, 0.6274], ["O", "4e", 0.0737, 0.1379, 0.7946], ["O", "4e", 0.1136, 0.7035, 0.938], ["O", "4e", 0.1165, 0.7061, 0.1145], ["O", "4e", 0.2353, 0.0538, 0.2519]], "relaxed_in": "r²SCAN+rVV10", "starting_structure": "a measured one from the Crystallography Open Database"}, "ground_state": {"method": "r²SCAN+rVV10", "program": "our DFT code", "energy_above_hull_meV_per_atom": 133, "magnetic_order": "none"}, "run_times": {"this_property": ["Our DFT code, r²SCAN+rVV10 single point with Bader charges (76 atoms, 60 k-points): 44 s on 16 vCPUs (AMD EPYC)."]}}